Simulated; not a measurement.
{"formula": "YSc5N6", "space_group": "C2/m", "property": "point defect", "of": {"defect": "N vacancy", "site": ["N", "4i", 0.2582, 0, 0.7446]}, "method": {"name": "DD-RSH-CAM supercell at one k-point, with the atoms held where r²SCAN left them after a search in PBEsol, and corrected for its size", "program": "VASP 6.6.1, with our DFT code for the band gap and the permittivities, and pydefect 0.10.1 for the correction", "known_error": "Seven anion vacancies' levels were 0.2 eV from measured ones on average."}, "caution": "Some of these results are doubtful; see the notes after them.", "structure": {"cell": {"a": 5.6, "b": 9.701, "c": 5.595, "beta": 109.46}, "sites": [["Y", "2a", 0, 0, 0], ["Sc", "2d", 0, 0.5, 0.5], ["Sc", "4g", 0, 0.3337, 0], ["Sc", "4h", 0, 0.1689, 0.5], ["N", "4i", 0.2582, 0, 0.7446], ["N", "8j", 0.2434, 0.3284, 0.7453]], "relaxed_in": "r²SCAN", "starting_structure": "a calculated one from the Alexandria database"}, "values": {"host_band_gap_eV": 0.97, "stable_charges": null, "transition_levels": [{"charges": "+3/+2", "above_valence_band_eV": 0.1, "below_conduction_band_eV": 0.87}, {"charges": "+2/+1", "above_valence_band_eV": null, "below_conduction_band_eV": null}, {"charges": "+1/0", "above_valence_band_eV": null, "below_conduction_band_eV": null}]}, "ground_state": {"method": "r²SCAN", "program": "our DFT code", "energy_above_hull_meV_per_atom": 39, "magnetic_order": "none"}, "notes_on_the_results": {"notes": ["Charges from +3 to +1 were calculated, in a supercell of 72 atoms whose images lie 9.7 Å apart. There, at one mean-value k-point, away from Γ, VASP relaxed six defect structures with PBEsol, and then, with r²SCAN, the best at each charge that the defect held. A relaxation stops, often at its first step in the second functional, once it is predicted to gain under 4 meV more in the first or 8 meV in the second, and that gain is counted. One that runs out of steps may have up to 50 meV left. The size correction (after Kumagai and Oba) uses a static permittivity of 61 to 68 by axis. Of two sites it is on the one that is lowest at a charge of +3, by 0.08 eV in PBEsol. Its other charges were started only there, and on another site its levels may differ.", "VASP then ran DD-RSH-CAM on three of the defect's structures and on the perfect cell, with the atoms held. Those are the states that were stable in r²SCAN or might become so, and the hybrid hasn't tested any other charge. The valence-band top is the perfect cell's highest level, moved by r²SCAN's step from its k-point to the true top, and the gap of 1.0 eV is DD-RSH-CAM's by our DFT code. DD-RSH-CAM's share of exact exchange falls from 100% at short range to 10% at long range, which is the inverse of the crystal's electronic permittivity, and is half way between at 0.3 Å.", "As the Fermi level rises through the gap, the defect's charge seems to go from +3 to +2, then +1, then 0. (+3/+2) lies 0.10 eV above the valence-band top and 0.87 eV below the conduction-band bottom. (+2/+1) isn't settled: at a charge of +1, a further electron may well be held like the one before it, but this method can't show by how much. (+1/0) isn't settled: at a charge of +1, a further electron may well be held like the one before it, but this method can't show by how much. It isn't known whether the defect can turn negative.", "Counting from the valence-band top, the study from r²SCAN's energies, in HSE06's gap of 1.0 eV, has (+3/+2) at 0.12 eV; (+2/+1) not settled; (+1/0) not settled. That puts (+3/+2) 0.84 eV below HSE06's conduction-band bottom. Not all of that study's levels are settled.", "At a charge of +3, its 5 nearest Sc (at first 2.22 to 2.31 Å away) move about 0.2 Å outwards, and its nearest Y (at first 2.35 Å away) moves about 0.1 Å outwards. At a charge of +2, with one unpaired electron and 75% of the atoms' spin on one Y and five Sc, its 5 nearest Sc (at first 2.22 to 2.31 Å away) move about 0.15 Å outwards, and its nearest Y (at first 2.35 Å away) moves about 0.05 Å outwards.", "That near the valence-band top, and at so high a charge, (+3/+2) may not lie in the gap at all, given the error of the correction for the cell's size.", "These further numbers aren't settled. By DD-RSH-CAM's own states, at +3, +2 and +1, (+2/+1) lies 0.04 eV inside the conduction band.", "The remaining notes are on the crystal's structure and ground state.", "In r²SCAN, a gap as narrow as this crystal's is often half the real one, or less."]}, "run_times": {"this_property": ["Our DFT code, r²SCAN DFPT permittivity and Born charges with their ground state (12 atoms, 180 k-points, 8×8×8 k-mesh for the density and further k-points of its own for the field's response): 5.0 min on 4 vCPUs (Intel Xeon 6975P-C).", "Our DFT code, RPA@r²SCAN dielectric matrix at one q-point with its ground state (12 atoms, 5 k-points, 1,286 empty bands, 150 eV screening cutoff): 27 s on 16 vCPUs (Intel Xeon).", "Our DFT code, DD-RSH-CAM single point (12 atoms, 5×5×5 k-mesh): 1.8 min on 16 vCPUs (Intel Xeon).", "Our DFT code, DD-RSH-CAM's screened stand-in single point with band energies (12 atoms, 5×5×5 k-mesh, bands at 2 k-points): 2.3 min on 16 vCPUs (Intel Xeon).", "Our DFT code, r²SCAN single point (12 atoms, 4×4×4 k-mesh): 7 s on 4 vCPUs (Intel Xeon 6975P-C).", "Our DFT code, HSE06 single point with band energies (12 atoms, 5×5×5 k-mesh, bands at 2 k-points): 1.9 min on 16 vCPUs (Intel Xeon).", "Our DFT code, r²SCAN single point with band energies (12 atoms, 135 k-points, bands at 4 k-points): 12 s on 4 vCPUs (Intel Xeon 6975P-C).", "Our DFT code, r²SCAN DFPT Γ-point phonons, permittivity and Born charges with their ground state (12 atoms, 180 k-points, 8×8×8 k-mesh for the density and further k-points of its own for the field's response): 1.9 min on 16 vCPUs (AMD EPYC).", "pydefect, finite-size charge corrections, 12 runs: 1 to 3 s each on 4 vCPUs (AMD EPYC), summing to 21 s.", "Its runs, timed or not, include those on the perfect crystal, and the semilocal search for the defect's structures."]}}